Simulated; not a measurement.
{"formula": "Ge(SeO3)2", "space_group": "P2_1/c", "property": "band gap under pressure", "method": {"name": "r²SCAN, from cells of slightly less and more volume with the shape and atoms relaxed, at 0 K", "program": "dft", "known_error": "In our tests of r²SCAN on nine mostly stiff crystals without moments, the gap's dE/d ln V was on average 1.0 eV from the measured one and its dE/dP 7 meV per GPa, though a soft crystal's error per GPa can be many times that."}, "notes": ["The remaining notes are on the crystal's structure and ground state.", "The gap in r²SCAN is typically 20 to 30% too narrow, by our tests."], "caution": "Some of these results are doubtful; see the notes after them.", "structure": {"cell": {"a": 5.067, "b": 6.879, "c": 8.83, "beta": 124.1}, "sites": [["Ge", "2a", 0, 0, 0], ["Se", "4e", 0.3106, 0.1727, 0.7964], ["O", "4e", 0.1951, 0.0891, 0.242], ["O", "4e", 0.2882, 0.7128, 0.5872], ["O", "4e", 0.2839, 0.1604, 0.9828]], "relaxed_in": "r²SCAN", "starting_structure": "a calculated one from the Materials Project"}, "values": {"gap_slope_with_pressure_meV_per_GPa": null, "gap_slope_with_log_volume_eV": null, "least_direct_gap_slope_with_log_volume_eV": null, "hydrostatic_bulk_modulus_GPa": 38.6}, "ground_state": {"method": "r²SCAN", "program": "dft", "energy_above_hull_meV_per_atom": 0, "band_gap_eV": 4.74, "magnetic_order": "none"}, "notes_on_the_results": {"notes": ["With 2% less and more volume (steps of 0.02 in ln V), and the shape and atoms relaxed, the pressure changes by +0.78 and −0.76 GPa, which is a bulk modulus of 38.6 GPa. Each 1% of volume changes a by 0.07%, b by 0.73% and c by 0.20%, and the angles too.", "The r²SCAN gap changes by +81 meV when squeezed and by −94 meV when stretched. Those make no single slope. The squeezed side alone gives a dE/d ln V of −4.03 eV and the stretched side −4.70, and neither counts as a result.", "The least direct gap changes by +78 meV when squeezed and by −97 meV when stretched. Those make no single slope. The squeezed side alone gives a dE/d ln V of −3.92 eV and the stretched side −4.83, and neither counts as a result."]}, "run_times": {"this_property": ["r²SCAN relaxation in a fixed cell, 7 runs (18 atoms, 144 k-points): from 13 s (2 steps) to 30 s (7 steps) on 16 vCPUs (AMD EPYC), summing to 2.2 min.", "r²SCAN single point with band energies, 3 runs (18 atoms, 40 k-points, bands at 62 k-points): 7 to 9 s each on 16 vCPUs (AMD EPYC), summing to 24 s.", "Together these used 42 vCPU-minutes."]}}